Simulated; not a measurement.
{"material": "amorphous SiO₂/largely crystalline HfO₂ with an oxide layer of 75% P and 25% Dy", "family": "dipole layers between amorphous silica and largely crystalline hafnia", "design": {"dopant": "Dy", "codopant": "P", "share": 75}, "added_cations_1e14_per_cm2": {"Dy": 1.81, "P": 5.44}, "method": "Learned potentials made this structure. NEP89 quenched the two films, and PET-MAD relaxed them, and then, with every mass set to 25 u, melted the middle of the stack at 5000 K, held it at 3200 K for 4.5 ps, cooled it to 1400 K in 9 ps and then to 100 K, and relaxed it. r²SCAN in our DFT code at 500 eV (PAW, Γ point, dipole correction) then relaxed it for up to 12 steps, towards 0.12 eV/Å. Atoms tagged 0 stayed where the potentials put them, and those tagged 2 moved as one body. The undoped stacks' and crystalline oxides' values were calculated beforehand in our DFT code, with the same PAW files. A threshold shift is the vacuum step of a blank, which is the same stack with a layer of HfO₂, less this stack's. The learned potential is poor for open 4f shells, so it melted Y in place of Dy, and only the DFT relaxation tells the two apart. There Dy is trivalent, with its 4f electrons held in the core, so their levels are left out of the gap. In trials with P alone, no chain of bonds joined the silica to the hafnia in 3 of 16 cells. The shift of such a cell is that of two separate faces with the oxide between them, and not of a bonded gate stack.", "check_against_measurements": "This method missed its check: for six elements, differences between mean shifts were 0.32 V off, where 0.25 was allowed and predicting no change gives 0.44. That supports a large change's direction, and not its size. The other quantities are unchecked. Measured with Dy alone, in other stacks: about −0.25 V from a 1 nm cap, of which an unknown share reached the interface (Van Elshocht et al., Journal of Vacuum Science and Technology B 27, 209, 2009). No measured shift was compared for P.", "limits": "There is no silicon channel, gate metal or fixed charge, and the layer was put at the interface by hand. The potentials have no explicit long-range electrostatics. PET-MAD's energies favour large dipoles more than r²SCAN's do, so it probably exaggerates differences between layers. The slab's free faces can set its gap. The melt's height is fixed by an assumed volume for each oxide, which the added thickness mostly repeats.", "note": "This is one small glass. Its step scatters from glass to glass by 0.6 to 1.2 V, depending on the layer, so only the mean of many is a prediction. A state's shares are as our DFT code divides it among the atoms, and another division would give other shares.", "caution": "Some of these results are doubtful; see the notes after them.", "zero_of_the_shifts": "The blank only adds HfO₂ to HfO₂, which should shift nothing, yet its vacuum step lies 0.26 ± 0.05 V from that of the stack with no layer, for an unknown cause. So the zero of these shifts is unsure by about that much, and those from the blank were mostly more negative than the measured ones.", "threshold_shift_of_all_cells_V": {"mean": -0.463, "standard_error": 0.103, "cells": 126, "mean_from_the_stack_with_no_layer": -0.189}, "r2SCAN": {"vacuum_step_hafnia_less_silica_eV": -2.094, "slab_gap_eV": 4.039, "highest_filled_state_shares": {"O": 0.94, "Si": 0.02, "Hf": 0.01, "Dy": 0.0, "P": 0.03}, "lowest_empty_state_shares": {"O": 0.41, "Si": 0.0, "Hf": 0.59, "Dy": 0.0, "P": 0.0}, "threshold_shift_V": 0.272, "largest_force_left_eV_per_angstrom": 0.119, "dopants": {"Dy": {"effective_coordination_number": 5.21, "oxygen_bond_angstrom": 2.279, "share_of_its_oxygens_on_Si": 0.08, "share_of_its_oxygens_on_Hf": 0.83}, "P": {"effective_coordination_number": 3.81, "oxygen_bond_angstrom": 1.537, "share_of_its_oxygens_on_Si": 0.05, "share_of_its_oxygens_on_Hf": 0.71}}, "Si_O_Si_bridges": 47, "oxygens_on_one_Si": 2, "O_O_bonds": 0}, "structure_from_the_learned_potentials": {"cell_angstrom": [10.5, 10.5, 30.0], "elements": "O O Si O O O O O O Si Si Si Si O O Si O Si O O O Si Si O O Si O O Si O O O O Si O Si Si O O Si O O O O O O O O Si O O O Si O O O O Si Si Si Si O Si Si O O O O O Si O O Hf O O Hf O Hf Hf O O O Hf Hf O O Hf O Hf O Hf O O O Hf O Hf O O O O O Hf O O O O O O O O O O O O O O O O Hf O O Hf Hf O O O Hf O O Hf Hf O O O Hf O O Hf Hf O Hf Hf Hf O Dy O O O O O O O O O P O O P O O Dy O O P O O P P P", "tags": "11001001010010001110111011101010100111100110100101100101011000010011101021212121212121112222221211111221222211121111211111121122221122221221212211111111111111111111111111", "positions_angstrom": [[9.696, 4.678, 14.171], [4.329, 8.638, 9.804], [0.344, 5.976, 6.159], [9.718, 9.804, 5.348], [2.925, 2.425, 8.776], [4.152, 6.838, 7.846], [7.251, 0.693, 5.232], [8.912, 4.591, 11.522], [0.529, 8.757, 7.466], [6.928, 10.182, 11.316], [0.458, 9.596, 8.839], [3.5, 6.407, 6.419], [4.779, 5.457, 11.294], [6.832, 5.11, 6.709], [0.654, 3.058, 7.891], [5.507, 4.121, 6.578], [6.898, 10.347, 9.706], [9.347, 8.488, 11.128], [7.961, 5.49, 9.121], [6.113, 8.684, 7.852], [0.928, 2.393, 10.422], [4.177, 3.336, 9.343], [7.948, 5.651, 10.724], [4.323, 5.068, 5.962], [2.777, 2.831, 16.62], [1.521, 9.432, 11.538], [5.115, 2.192, 13.359], [5.189, 3.599, 8.086], [1.333, 2.051, 8.906], [5.562, 2.706, 5.706], [6.4, 5.471, 11.139], [8.28, 10.356, 7.435], [6.976, 1.152, 11.947], [6.818, 10.139, 8.119], [4.544, 0.043, 5.316], [1.125, 1.991, 11.97], [4.141, 2.878, 12.266], [5.638, 9.354, 11.853], [9.639, 9.071, 9.623], [5.759, 1.071, 5.869], [3.595, 9.379, 7.466], [4.302, 6.926, 11.69], [4.606, 2.518, 10.716], [9.48, 6.137, 7.089], [2.571, 2.502, 12.513], [8.721, 3.647, 7.44], [3.735, 7.748, 5.457], [1.666, 9.391, 9.912], [0.486, 8.895, 5.832], [10.354, 2.669, 12.73], [8.609, 7.069, 11.061], [1.92, 6.02, 6.637], [4.563, 8.34, 8.27], [7.702, 3.189, 13.328], [1.916, 9.595, 5.388], [4.002, 4.858, 9.962], [0.292, 7.362, 5.263], [4.345, 8.503, 11.406], [6.722, 1.862, 13.372], [8.717, 0.44, 5.964], [3.476, 9.358, 5.838], [0.119, 4.393, 5.68], [10.071, 3.192, 6.675], [9.134, 3.728, 12.858], [9.642, 1.796, 5.962], [0.574, 0.648, 8.462], [2.995, 9.092, 12.101], [1.075, 0.388, 12.102], [7.123, 1.074, 14.682], [8.234, 5.179, 7.576], [8.301, 9.497, 11.798], [5.866, 0.78, 7.465], [6.589, 5.822, 23.241], [8.778, 3.478, 18.58], [4.84, 6.935, 22.95], [9.503, 9.477, 18.458], [6.588, 4.449, 24.713], [4.934, 3.178, 20.53], [1.342, 3.158, 24.341], [4.67, 6.939, 18.42], [3.091, 4.449, 24.712], [5.739, 8.566, 19.904], [8.341, 8.408, 24.337], [4.118, 1.323, 17.738], [1.343, 9.664, 22.754], [4.671, 1.334, 19.696], [8.689, 2.214, 20.285], [7.07, 3.56, 16.766], [3.089, 5.822, 23.239], [3.09, 9.699, 24.713], [10.09, 0.575, 23.237], [10.09, 4.452, 24.714], [3.09, 2.008, 24.768], [6.59, 7.258, 24.766], [1.407, 1.744, 20.68], [1.342, 4.413, 22.757], [1.16, 7.815, 20.842], [2.765, 3.253, 20.657], [5.517, 5.834, 15.867], [9.193, 5.007, 16.623], [9.709, 7.984, 16.979], [8.338, 4.413, 22.758], [8.341, 3.158, 24.341], [3.219, 8.383, 20.67], [10.09, 2.01, 24.765], [3.089, 7.258, 24.764], [4.84, 1.687, 22.951], [10.09, 7.261, 24.765], [6.854, 2.782, 20.754], [0.03, 6.093, 21.124], [1.234, 9.358, 18.44], [8.339, 9.663, 22.753], [1.575, 6.768, 19.18], [10.11, 0.86, 21.124], [9.845, 8.681, 20.362], [2.872, 0.489, 21.234], [8.34, 6.938, 22.95], [2.955, 5.895, 21.182], [6.649, 6.817, 21.276], [6.043, 9.086, 17.779], [7.777, 8.586, 18.895], [8.58, 0.784, 18.885], [5.253, 5.065, 17.731], [6.59, 0.572, 23.241], [5.901, 0.568, 17.252], [5.155, 5.007, 19.862], [10.09, 9.701, 24.707], [1.341, 8.408, 24.337], [4.84, 9.66, 22.756], [1.342, 1.69, 22.95], [7.628, 8.584, 20.922], [1.386, 4.836, 20.274], [4.841, 4.411, 22.755], [6.591, 2.008, 24.767], [6.591, 9.699, 24.712], [4.841, 8.406, 24.34], [0.032, 3.27, 20.505], [8.34, 1.689, 22.95], [3.09, 0.572, 23.241], [4.734, 6.854, 20.524], [1.34, 6.938, 22.949], [4.573, 10.046, 20.588], [10.089, 5.824, 23.241], [4.841, 3.157, 24.339], [4.136, 9.712, 18.433], [2.85, 7.822, 17.736], [10.498, 0.422, 17.102], [1.04, 4.544, 15.839], [7.276, 5.519, 18.205], [9.752, 2.709, 15.775], [8.065, 9.686, 16.646], [5.002, 8.271, 16.158], [3.114, 5.333, 17.0], [4.328, 4.472, 12.494], [4.744, 3.209, 18.269], [5.91, 7.226, 15.364], [1.348, 4.133, 18.297], [7.288, 7.482, 16.272], [1.403, 0.207, 17.623], [8.99, 8.384, 14.527], [2.543, 0.107, 16.631], [7.999, 1.425, 16.525], [0.288, 8.427, 11.896], [6.622, 10.418, 21.188], [8.631, 8.362, 15.932], [1.86, 1.253, 18.692], [6.084, 7.434, 13.941], [10.038, 4.149, 15.574], [2.136, 4.139, 17.0], [8.058, 4.379, 17.6]]}, "structure_after_r2SCAN": {"cell_angstrom": [10.5, 10.5, 30.0], "elements": "O O Si O O O O O O Si Si Si Si O O Si O Si O O O Si Si O O Si O O Si O O O O Si O Si Si O O Si O O O O O O O O Si O O O Si O O O O Si Si Si Si O Si Si O O O O O Si O O Hf O O Hf O Hf Hf O O O Hf Hf O O Hf O Hf O Hf O O O Hf O Hf O O O O O Hf O O O O O O O O O O O O O O O O Hf O O Hf Hf O O O Hf O O Hf Hf O O O Hf O O Hf Hf O Hf Hf Hf O Dy O O O O O O O O O P O O P O O Dy O O P O O P P P", "tags": "11001001010010001110111011101010100111100110100101100101011000010011101021212121212121112222221211111221222211121111211111121122221122221221212211111111111111111111111111", "positions_angstrom": [[9.564, 4.444, 14.266], [4.33, 8.639, 9.804], [0.344, 5.976, 6.159], [9.718, 9.804, 5.348], [2.93, 2.4, 8.748], [4.152, 6.838, 7.846], [7.251, 0.693, 5.232], [8.834, 4.538, 11.577], [0.529, 8.757, 7.466], [6.924, 10.091, 11.316], [0.458, 9.596, 8.839], [3.5, 6.407, 6.419], [4.759, 5.423, 11.282], [6.832, 5.11, 6.709], [0.654, 3.058, 7.891], [5.507, 4.121, 6.578], [6.908, 10.288, 9.712], [9.364, 8.446, 11.128], [7.976, 5.452, 9.133], [6.113, 8.684, 7.852], [0.936, 2.385, 10.405], [4.17, 3.309, 9.329], [7.934, 5.62, 10.732], [4.323, 5.068, 5.962], [2.61, 2.265, 16.535], [1.527, 9.405, 11.523], [5.041, 2.109, 13.34], [5.189, 3.599, 8.086], [1.339, 2.044, 8.888], [5.562, 2.706, 5.706], [6.375, 5.478, 11.117], [8.28, 10.356, 7.435], [6.912, 1.064, 11.929], [6.818, 10.139, 8.119], [4.544, 0.043, 5.316], [1.102, 1.96, 11.944], [4.106, 2.838, 12.245], [5.666, 9.224, 11.876], [9.649, 9.063, 9.637], [5.759, 1.071, 5.869], [3.595, 9.379, 7.466], [4.226, 6.878, 11.654], [4.582, 2.478, 10.702], [9.48, 6.137, 7.089], [2.532, 2.492, 12.502], [8.721, 3.647, 7.44], [3.735, 7.748, 5.457], [1.672, 9.374, 9.902], [0.486, 8.895, 5.832], [10.298, 2.591, 12.691], [8.642, 7.019, 11.052], [1.92, 6.02, 6.637], [4.563, 8.34, 8.27], [7.633, 3.04, 13.34], [1.916, 9.595, 5.388], [3.977, 4.818, 9.961], [0.292, 7.362, 5.263], [4.333, 8.454, 11.396], [6.632, 1.738, 13.359], [8.717, 0.44, 5.964], [3.476, 9.358, 5.838], [0.119, 4.393, 5.68], [10.071, 3.192, 6.675], [9.05, 3.607, 12.864], [9.642, 1.796, 5.962], [0.574, 0.648, 8.462], [2.999, 9.077, 12.096], [1.067, 0.357, 12.08], [6.97, 0.867, 14.636], [8.234, 5.179, 7.576], [8.31, 9.439, 11.816], [5.866, 0.78, 7.465], [6.412, 5.172, 23.179], [8.62, 3.044, 18.652], [4.663, 6.286, 22.888], [9.346, 8.987, 18.413], [6.41, 3.799, 24.651], [4.758, 2.586, 20.446], [1.164, 2.508, 24.279], [4.509, 6.359, 18.358], [2.914, 3.8, 24.65], [5.582, 7.972, 19.818], [8.163, 7.759, 24.275], [3.952, 0.766, 17.661], [1.166, 9.014, 22.692], [4.495, 0.739, 19.624], [8.525, 1.665, 20.27], [6.927, 3.135, 16.832], [2.912, 5.172, 23.177], [2.912, 9.049, 24.651], [9.913, -0.074, 23.175], [9.913, 3.802, 24.652], [2.913, 1.358, 24.706], [6.413, 6.608, 24.704], [1.246, 1.137, 20.633], [1.164, 3.763, 22.695], [0.985, 7.196, 20.767], [2.601, 2.652, 20.604], [5.399, 5.317, 15.816], [9.077, 4.577, 16.717], [9.516, 7.514, 16.918], [8.161, 3.764, 22.696], [8.163, 2.508, 24.279], [3.047, 7.786, 20.552], [9.913, 1.36, 24.703], [2.912, 6.608, 24.702], [4.663, 1.037, 22.889], [9.913, 6.611, 24.703], [6.668, 2.201, 20.713], [-0.141, 5.48, 21.059], [1.064, 8.817, 18.379], [8.161, 9.013, 22.691], [1.403, 6.182, 19.104], [9.944, 0.25, 21.053], [9.667, 8.085, 20.287], [2.705, -0.126, 21.178], [8.162, 6.288, 22.888], [2.769, 5.309, 21.12], [6.467, 6.238, 21.22], [5.887, 8.564, 17.686], [7.609, 8.129, 18.811], [8.413, 0.306, 18.828], [5.117, 4.494, 17.668], [6.412, -0.077, 23.179], [5.746, 0.038, 17.177], [4.985, 4.422, 19.795], [9.912, 9.052, 24.645], [1.164, 7.759, 24.275], [4.662, 9.01, 22.694], [1.164, 1.04, 22.888], [7.456, 7.988, 20.835], [1.222, 4.234, 20.201], [4.664, 3.761, 22.693], [6.414, 1.358, 24.705], [6.413, 9.05, 24.65], [4.663, 7.756, 24.278], [-0.112, 2.671, 20.481], [8.162, 1.039, 22.888], [2.912, -0.077, 23.179], [4.564, 6.262, 20.444], [1.162, 6.288, 22.887], [4.401, 9.45, 20.501], [9.912, 5.174, 23.179], [4.664, 2.507, 24.277], [3.98, 9.139, 18.356], [2.712, 7.288, 17.682], [10.355, -0.06, 17.073], [0.905, 4.058, 15.836], [7.125, 5.098, 18.24], [9.54, 2.325, 15.727], [7.938, 9.257, 16.545], [4.761, 7.726, 16.117], [3.001, 4.744, 16.976], [4.336, 4.424, 12.481], [4.589, 2.631, 18.203], [5.711, 6.726, 15.318], [1.214, 3.524, 18.248], [7.068, 7.084, 16.245], [1.256, -0.337, 17.563], [8.799, 7.863, 14.46], [2.38, -0.465, 16.565], [7.836, 0.996, 16.497], [0.305, 8.39, 11.897], [6.444, 9.82, 21.125], [8.455, 7.91, 15.866], [1.748, 0.684, 18.64], [5.89, 6.964, 13.902], [9.875, 3.763, 15.604], [1.999, 3.576, 16.95], [7.923, 3.954, 17.671]]}, "notes_on_the_results": {"known_limit": "Where our DFT code holds a lanthanide's 4f shell in the core, it uses pslibrary's PAW files with an added f projector. That projector was set by agreement with VASP, so a repeat in VASP isn't wholly independent. "}, "run_times": ["melt and quench of 2 cells with the learned potential PET-MAD, 64 runs (170 atoms): 3,767 to 6,128 s each on 4 vCPUs (AMD EPYC).", "r²SCAN relaxation in our DFT code, 128 runs (170 atoms): 126 to 942 s each on 16 vCPUs (AMD EPYC, Intel Xeon).", "HSE06 single point in our DFT code, 4 runs (170 atoms): 458 to 932 s each on 16 vCPUs (AMD EPYC, Intel Xeon)."]}